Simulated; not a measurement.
{"formula": "BaTaF7", "space_group": "P2_1/m", "property": "phonon spectrum", "method": {"name": "harmonic phonons by finite displacements in r²SCAN", "program": "The DFT code for the forces and phonopy 4.13 for the interpolation, with our own scripts for the force constants and sums", "known_error": "In our tests of r²SCAN on insulators without moments, the highest optical frequency at Γ, without any longitudinal shift, was typically 1.3% from the measured one (91 crystals) and the entropy at 298 K 1.2% (62), with nine in ten within about 6 and 4%, but one soft polar mode was 30% too low."}, "notes": ["The force constants are from frozen waves at 8 distinct wavevectors, on a superlattice that is at least 9 Å across.", "The LO–TO splitting is from Born charges and ε∞ found by perturbation theory with r²SCAN.", "The optical frequencies at Γ are without the shift of the longitudinal modes.", "On a superlattice under 10 Å across the displacements may be off by 5% or more, since it has few of the long waves on which they rest.", "The sums over the modes are given whether or not the crystal survives to each temperature, and leave out anharmonicity and thermal expansion.", "An instability between the calculated wavevectors could be missed, as could a weak one to a uniform strain.", "The Debye temperature is that of a Debye spectrum with the same mean frequency, and can lie far from the usual one, which rests on the sound waves.", "The dispersion's lines are in the reciprocal axes of the conventional cell, and run from Γ up to the wave that doubles the primitive cell. A point with * is interpolated, which is least sure for the lowest branches, and can make a real mode imaginary. At ζ = 0 the longitudinal modes have their shift for that direction. On a superlattice under 10 Å across, a low mode with * can be off by half or more, as one was in our test of HfVGe.", "Wavevectors q are in the reciprocal axes of the conventional cell.", "The values leave out spin–orbit coupling.", "The remaining notes are on the crystal's structure and ground state.", "The gap of a halide in r²SCAN is typically 25 to 35% too narrow, by our tests."], "caution": "The crystal's structure or ground state is in some doubt; see the notes after the results.", "structure": {"cell": {"a": 4.991, "b": 7.509, "c": 7.006, "beta": 94.13}, "sites": [["Ba", "2e", 0.0342, 0.25, 0.3112], ["Ta", "2e", 0.4571, 0.25, 0.7823], ["F", "2e", 0.1585, 0.25, 0.9423], ["F", "2e", 0.5811, 0.25, 0.5185], ["F", "2e", 0.6251, 0.25, 0.0443], ["F", "4f", 0.1986, 0.0798, 0.6463], ["F", "4f", 0.332, 0.5363, 0.2107]], "relaxed_in": "r²SCAN", "starting_structure": "a guess, made by putting other elements into another crystal's structure, and relaxing or resizing it with learned potentials"}, "values": {"has_imaginary_modes": false, "highest_frequency_cm-1": 657, "optical_frequencies_at_gamma_cm-1": [32, 49, 67, 71, 74, 74, 75, 81, 87, 95, 99, 111, 113, 114, 123, 136, 140, 144, 146, 244, 260, 265, 265, 267, 280, 286, 288, 291, 303, 305, 306, 322, 334, 345, 368, 378, 378, 436, 443, 444, 455, 467, 476, 498, 508, 550, 561, 572, 572, 650, 652], "highest_longitudinal_frequency_at_gamma_cm-1": 657, "frequencies_at_zone_boundary_cm-1": {"q = (0, 1/2, 0)": [34, 34, 46, 46, 56, 56, 78, 78, 80, 80, 88, 88, 96, 96, 116, 116, 122, 122, 132, 132, 145, 145, 251, 251, 266, 266, 286, 286, 291, 291, 300, 300, 302, 302, 324, 324, 361, 361, 377, 377, 446, 446, 450, 450, 474, 474, 502, 502, 553, 553, 616, 616, 651, 651], "q = (0, 0, 1/2)": [35, 46, 48, 52, 57, 58, 69, 76, 84, 89, 90, 95, 102, 103, 109, 115, 119, 124, 129, 131, 140, 148, 248, 260, 264, 269, 277, 279, 289, 290, 292, 294, 300, 314, 318, 344, 354, 363, 374, 378, 436, 447, 449, 455, 458, 473, 528, 535, 559, 566, 567, 615, 653, 653], "q = (1/2, 1/2, 1/2)": [41, 41, 56, 56, 69, 69, 80, 80, 87, 87, 94, 94, 100, 100, 117, 117, 126, 126, 132, 132, 145, 145, 237, 237, 266, 266, 288, 288, 297, 297, 305, 305, 312, 312, 333, 333, 353, 353, 372, 372, 435, 435, 465, 465, 474, 474, 509, 509, 560, 560, 580, 580, 650, 650], "q = (0, 1/2, 1/2)": [44, 44, 61, 61, 70, 70, 79, 79, 85, 85, 86, 86, 90, 90, 114, 114, 120, 120, 138, 138, 148, 148, 252, 252, 263, 263, 275, 275, 288, 288, 296, 296, 308, 308, 325, 325, 361, 361, 375, 375, 446, 446, 450, 450, 464, 464, 515, 515, 551, 551, 618, 618, 653, 653], "q = (1/2, 0, 0)": [45, 53, 58, 69, 74, 78, 79, 82, 87, 88, 94, 94, 102, 102, 109, 124, 126, 128, 139, 140, 140, 152, 228, 246, 260, 275, 278, 287, 294, 300, 301, 305, 310, 311, 317, 330, 346, 365, 368, 372, 434, 438, 456, 463, 471, 493, 500, 512, 558, 560, 563, 612, 651, 654], "q = (1/2, 0, 1/2)": [54, 57, 60, 63, 65, 72, 72, 78, 82, 86, 90, 96, 107, 108, 114, 118, 120, 129, 137, 137, 141, 142, 232, 244, 273, 274, 282, 285, 293, 301, 301, 304, 306, 312, 331, 331, 355, 360, 368, 369, 433, 440, 457, 464, 467, 499, 508, 515, 561, 561, 563, 592, 649, 652], "q = (1/2, 1/2, 0)": [56, 56, 61, 61, 65, 65, 83, 83, 92, 92, 98, 98, 103, 103, 109, 109, 128, 128, 131, 131, 147, 147, 236, 236, 273, 273, 290, 290, 296, 296, 300, 300, 311, 311, 323, 323, 356, 356, 369, 369, 436, 436, 460, 460, 477, 477, 507, 507, 561, 561, 586, 586, 650, 650]}, "dispersion_cm-1": {"(ζ, 0, 0)": {"ζ = 0": [0, 0, 0, 32, 49, 67, 71, 74, 75, 75, 81, 87, 95, 111, 113, 114, 123, 136, 136, 140, 146, 146, 244, 260, 265, 267, 279, 280, 288, 291, 299, 303, 307, 307, 322, 337, 345, 368, 378, 380, 436, 443, 450, 455, 467, 477, 508, 530, 550, 561, 572, 618, 652, 656], "ζ = 1/4*": [32, 38, 42, 48, 62, 75, 77, 79, 79, 82, 87, 92, 93, 110, 110, 120, 129, 133, 137, 139, 142, 146, 236, 253, 262, 273, 277, 284, 291, 298, 300, 304, 306, 310, 320, 333, 345, 366, 374, 375, 435, 438, 456, 457, 468, 485, 506, 523, 553, 560, 568, 615, 651, 655], "ζ = 1/2": [45, 53, 58, 69, 74, 78, 79, 82, 87, 88, 94, 94, 102, 102, 109, 124, 126, 128, 139, 140, 140, 152, 228, 246, 260, 275, 278, 287, 294, 300, 301, 305, 310, 311, 317, 330, 346, 365, 368, 372, 434, 438, 456, 463, 471, 493, 500, 512, 558, 560, 563, 612, 651, 654]}, "(0, ζ, 0)": {"ζ = 0": [0, 0, 0, 32, 49, 67, 71, 74, 75, 77, 87, 95, 99, 102, 111, 113, 114, 123, 140, 144, 146, 151, 244, 262, 265, 267, 280, 286, 286, 288, 299, 303, 305, 307, 322, 334, 348, 368, 378, 378, 443, 444, 452, 455, 467, 476, 498, 508, 550, 572, 572, 635, 650, 652], "ζ = 1/4*": [18, 25, 44, 44, 45, 60, 67, 68, 83, 87, 87, 92, 97, 101, 109, 109, 121, 122, 138, 142, 144, 147, 246, 258, 265, 267, 282, 287, 288, 291, 295, 303, 305, 305, 320, 331, 353, 366, 377, 378, 444, 445, 451, 453, 469, 477, 497, 507, 551, 559, 594, 630, 650, 652], "ζ = 1/2": [34, 34, 46, 46, 56, 56, 78, 78, 80, 80, 88, 88, 96, 96, 116, 116, 122, 122, 132, 132, 145, 145, 251, 251, 266, 266, 286, 286, 291, 291, 300, 300, 302, 302, 324, 324, 361, 361, 377, 377, 446, 446, 450, 450, 474, 474, 502, 502, 553, 553, 616, 616, 651, 651]}, "(0, 0, ζ)": {"ζ = 0": [0, 0, 0, 32, 49, 67, 71, 74, 75, 81, 81, 87, 95, 99, 111, 113, 114, 123, 136, 140, 146, 174, 244, 260, 265, 266, 267, 280, 288, 291, 302, 303, 307, 315, 322, 344, 345, 368, 378, 378, 436, 443, 444, 455, 467, 485, 508, 539, 550, 561, 572, 616, 652, 652], "ζ = 1/4*": [22, 27, 41, 42, 58, 63, 66, 77, 81, 87, 87, 90, 95, 98, 103, 114, 116, 125, 135, 135, 145, 163, 246, 261, 265, 268, 268, 281, 289, 291, 299, 299, 301, 317, 319, 344, 349, 366, 376, 379, 436, 444, 446, 455, 464, 476, 521, 537, 554, 563, 571, 616, 652, 653], "ζ = 1/2": [35, 46, 48, 52, 57, 58, 69, 76, 84, 89, 90, 95, 102, 103, 109, 115, 119, 124, 129, 131, 140, 148, 248, 260, 264, 269, 277, 279, 289, 290, 292, 294, 300, 314, 318, 344, 354, 363, 374, 378, 436, 447, 449, 455, 458, 473, 528, 535, 559, 566, 567, 615, 653, 653]}}, "density_of_states": {"bin_width_cm-1": 40, "percent_of_modes": [1, 12, 16, 11, 0, 1, 7, 14, 6, 5, 2, 8, 4, 3, 4, 2, 4]}, "mean_frequency_cm-1": 277, "mean_frequency_by_element_cm-1": {"Ba": 100, "Ta": 197, "F": 314}, "debye_temperature_of_the_mean_frequency_K": 531, "widest_gap_cm-1": 54, "branch_groups": [{"branches": 22, "range_cm-1": [0, 174], "kinetic_energy_percent": {"F": 57, "Ba": 27, "Ta": 17}}, {"branches": 18, "range_cm-1": [228, 380], "kinetic_energy_percent": {"F": 91}}, {"branches": 12, "range_cm-1": [433, 635], "kinetic_energy_percent": {"F": 93}}, {"branches": 2, "range_cm-1": [649, 657], "kinetic_energy_percent": {"F": 99}}], "zero_point_energy_meV_per_atom": 51.5, "vibrational_free_energy_meV_per_atom": {"50 K": 51, "100 K": 48, "200 K": 33, "298 K": 9, "600 K": -102, "1000 K": -306}, "vibrational_entropy_J_per_K_mol_atoms": {"50 K": 3.5, "100 K": 9.3, "200 K": 19.2, "298 K": 26.9, "600 K": 42.6, "1000 K": 55.0}, "isochoric_heat_capacity_J_per_K_mol_atoms": {"50 K": 5.9, "100 K": 11.0, "200 K": 17.6, "298 K": 20.8, "600 K": 23.7, "1000 K": 24.5}, "isochoric_specific_heat_at_298_K_J_per_g_K": 0.415, "mean_on_site_force_constant_N_per_m": {"Ba": 96, "Ta": 728, "F": 144}, "rms_displacement_along_one_axis_at_298_K_Å": {"Ba": 0.1, "Ta": 0.091, "F": 0.147}, "rms_displacement_along_one_axis_at_0_K_Å": {"Ba": 0.038, "Ta": 0.032, "F": 0.069}, "rms_displacement_by_axis_at_298_K_Å": {"Ba": {"a": 0.107, "b": 0.097, "c": 0.096}, "Ta": {"a": 0.09, "b": 0.088, "c": 0.094}, "F": {"a": 0.142, "b": 0.152, "c": 0.147}}}, "ground_state": {"method": "r²SCAN", "program": "dft", "energy_above_hull_meV_per_atom": 7, "magnetic_order": "none"}, "notes_on_the_results": {"notes": ["The zone's boundary is listed only where a wave doubles the cell. The softest mode there has 41% of its kinetic energy on Ta, 30% on F and 29% on Ba.", "The remaining notes are on the crystal's structure and ground state.", "The crystal lies 7 meV per atom above another structure of this formula, one from the Materials Project in space group Pa-3."]}, "run_times": {"this_property": ["r²SCAN single point, 33 runs (18 atoms, 48 k-points): 17 to 26 s each on 4 vCPUs (AMD EPYC), summing to 11 min.", "r²SCAN single point, 104 runs (36 atoms, 24 k-points): 9 to 18 s each on 16 vCPUs (AMD EPYC), summing to 23 min.", "r²SCAN DFPT permittivity and Born charges with their ground state (18 atoms, 45 k-points, further k-points of its own for the field's response): 13 s on 16 vCPUs (AMD EPYC).", "phonopy, phonon spectrum and thermal properties from given force constants (18 atoms): 6 s on 4 vCPUs (AMD EPYC).", "phonopy, phonon density of states from given force constants (18 atoms): 3 s on 4 vCPUs (AMD EPYC).", "phonopy, phonon dispersion from given force constants (18 atoms): 3 s on 4 vCPUs (AMD EPYC).", "Together these used 7.0 vCPU-hours."]}}